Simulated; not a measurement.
{"formula": "AuIrS2", "space_group": "P6_3/mmc", "property": "electronic permittivity and Born charges", "method": {"name": "HSE06 perturbation theory, with the ions held, on the structure from r²SCAN", "program": "dft", "known_error": "In our tests of HSE06 on 19 crystals without moments, the electronic permittivity was typically 2% from the measured one, and at worst 35% too low."}, "notes": ["The indices and the reflectance, at normal incidence, hold well below the gap and above the vibrations, and the polarisability is by Clausius and Mossotti's relation. A single permittivity is a mean over directions, and the single index and the reflectance follow from the mean electronic permittivity. The principal indices are listed lowest first, and the birefringence is their spread.", "Tensors have x along a and y in the plane of a and b, and a Born tensor is that of the atom at its site's listed position, with a row for each direction of the field.", "The structure's stability wasn't tested in HSE06.", "The values leave out spin–orbit coupling.", "The remaining notes are on the crystal's structure and ground state.", "The gap in r²SCAN is typically 20 to 30% too narrow, by our tests."], "caution": "Some of these results are doubtful; see the notes after them.", "values": {"electronic_permittivity": 9.22, "refractive_index": 3.04, "principal_refractive_indices": [3.014, 3.014, 3.081], "birefringence": 0.067, "reflectance_below_the_gap": 0.255, "electronic_polarisability_Å3_per_formula_unit": 13.4, "electronic_permittivity_tensor": [[9.08, 0, 0], [0, 9.08, 0], [0, 0, 9.49]], "born_charges_e": [{"site": "Au", "mean": -0.05, "tensor": [[-0.39, 0, 0], [0, -0.39, 0], [0, 0, 0.62]]}, {"site": "Ir", "mean": 0.02, "tensor": [[0.59, 0, 0], [0, 0.59, 0], [0, 0, -1.13]]}, {"site": "S", "mean": 0.02, "tensor": [[-0.1, 0, 0], [0, -0.1, 0], [0, 0, 0.25]]}]}, "structure": {"cell": {"a": 3.58, "c": 13.851}, "sites": [["Au", "2c", "1/3", "2/3", 0.25], ["Ir", "2a", 0, 0, 0], ["S", "4f", "1/3", "2/3", 0.0837]], "relaxed_in": "r²SCAN", "starting_structure": "a calculated one from the Alexandria database"}, "ground_state": {"method": "r²SCAN", "program": "dft", "energy_above_hull_meV_per_atom": 0, "magnetic_order": "none"}, "notes_on_the_results": {"notes": ["Where the gap without exact exchange is narrow or closed, as it is here, HSE06's electronic permittivity can be far off."]}, "run_times": {"this_property": ["HSE06 single point (8 atoms, 50 k-points): 7 s on 16 vCPUs (AMD EPYC).", "HSE06 DFPT permittivity and Born charges with their ground state (8 atoms, 50 k-points, 576-point k-mesh for the field's response in a reduced basis, 784-point k-mesh for the sum of the electric susceptibility, 16-point k-mesh for the exact exchange in that response): 10 min on 16 vCPUs (AMD EPYC).", "Together these used 2.8 vCPU-hours."]}}